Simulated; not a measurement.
{"formula": "MgTiO3", "space_group": "R-3", "property": "an insulator's optical gap, which is its quasiparticle gap less the exciton's binding", "method": {"name": "G₀W₀ with the Bethe–Salpeter equation, starting from the crystal as relaxed in r²SCAN", "program": "dft", "as_run": ["Optical gap by G₀W₀ and the Bethe–Salpeter equation, in the DFT code, from r²SCAN's states on its structure from r²SCAN. Spin–orbit coupling, phonons and the ions' screening are left out."], "by_quantity": ["optical gap: G₀W₀ and the Bethe–Salpeter equation, for the lowest exciton, which may be dark or indirect"], "in_general": "The lowest singlet exciton's binding energy is taken off G₀W₀'s gap from r²SCAN. Spin–orbit coupling, phonons and the ions' screening are left out. The result missed 45 measured optical gaps above 3 eV by 0.4 eV on average, against HSE06's 0.8. It averaged 0.3 eV too low above 5 eV. Those tests extrapolated the basis, where this calculation takes the DFT code's correction for it, and their errors needn't hold where compact d or f levels form a band edge. The DFT code calculates the quasiparticle levels and solves the equation. Our own scripts extrapolate both in k-points, apply the DFT code's correction for the incomplete basis, subtract the binding from the gap, and use the Wannier–Mott formula for an exciton that is too wide.", "caveats": ["No parameter was fitted to measurement, but r²SCAN is G₀W₀'s usual start here because it came nearest to measured gaps in tests, which may have included this crystal."]}, "notes": ["Optical gap by G₀W₀ and the Bethe–Salpeter equation, in the DFT code, from r²SCAN's states on its structure from r²SCAN. Spin–orbit coupling, phonons and the ions' screening are left out."], "caution": "Some of these results are doubtful; see the notes after them.", "structure": {"cell": {"a": 5.054, "c": 13.879}, "sites": [["Mg", "6c", 0, 0, 0.1454], ["Ti", "6c", 0, 0, 0.356], ["O", "18f", 0.0177, 0.3717, 0.92]], "relaxed_in": "r²SCAN", "starting_structure": "a measured one from the Crystallography Open Database"}, "values": {"optical_gap_by_G₀W₀_and_the_Bethe–Salpeter_equation_in_eV": 4.66, "energy_of_the_lowest_direct_exciton_by_G₀W₀_and_the_Bethe–Salpeter_equation_in_eV": 4.66, "excess_of_the_least_direct_gap_over_the_band_gap_by_G₀W₀_before_the_exciton_in_eV": 0, "binding_energy_of_the_exciton_that_the_optical_gap_counts_in_eV": 1.07, "band_gap_by_G₀W₀_before_the_exciton_in_eV": 5.73, "is_found_to_have_a_dark_or_weak_lowest_exciton_with_no_bright_line_within_0.4_eV_(counted_as_no_if_its_brightness_isn't_calculated)": false}, "notes_on_the_results": {"notes": ["Band gap by G₀W₀: 5.73 eV, direct, at a point near k = (0.45, −0.44, 0.26). Other k-points, in another valley or along a flat band, lie so near an edge in energy that whether the gap is direct is too close to tell. Taken at face value, the valence band is 0.01 eV lower at Γ than at a point near k = (0.45, −0.44, 0.26), and the conduction band is about as high at a point near k = (0.17, 0.33, 0.58) as at a point near k = (0.45, −0.44, 0.26). Here k is in the reciprocal axes of the conventional cell.", "On r²SCAN's bands, all moved by one shift, the equation binds the lowest singlet exciton by 1.13 eV below the least direct gap, with an electronic permittivity of 4.07 in the random-phase approximation, after numerical corrections to the 1.10 and 1.10 eV that meshes of 125 and 216 k-points give. On G₀W₀'s own levels, by a run on a coarse mesh, that becomes 1.07 eV.", "The lowest singlet (2 states alike) is dark, with an oscillator strength under 0.0001 per nm³. It sets the optical gap all the same, since it can still absorb a little, by itself or with a phonon. The first bright line lies about 6.5 meV above it.", "Optical gap: 4.66 eV, with a numerical error of about 0.25 eV. That error's share from the basis isn't measured for this crystal, but is taken as 40% of G₀W₀'s correction for it, and at least 0.25 eV.", "The compact d levels of Ti converge very slowly with the basis in GW, so where they form a band edge, the gap rests on the DFT code's correction for that basis, and may be off by a few tenths of an eV. But its accuracy isn't established for Ti, where the error may be larger."], "on_the_method": {"caveats": ["The compact d levels of Ti converge very slowly with the basis in GW, so where they form a band edge, the gap rests on the DFT code's correction for that basis, and may be off by a few tenths of an eV. But its accuracy isn't established for Ti, where the error may be larger."], "uncertainty_of_the_calculation": {"optical gap": "0.25 eV"}}}, "run_times": {"this_calculation": ["G₀W₀@r²SCAN quasiparticle energies with their ground state, 2 runs (10 atoms, 272 bands, 100 eV screening cutoff): 74 s (3×3×3 k-mesh) and 5.7 min (4×4×4 k-mesh) on 4 vCPUs (Intel Xeon).", "G₀W₀@r²SCAN quasiparticle energies without the basis correction, with their ground state (10 atoms, 4×4×4 k-mesh, 272 bands, 100 eV screening cutoff): 42 s on 4 vCPUs (Intel Xeon).", "G₀W₀@r²SCAN quasiparticle energies with the basis correction, with their ground state (10 atoms, 4×4×4 k-mesh, 209 bands, 101 eV screening cutoff): 41 s on 4 vCPUs (Intel Xeon).", "r²SCAN single point with band energies, 4 runs (10 atoms): from 3 s (98 k-points, bands at 5 k-points) to 10 s (432 k-points, bands at 23 k-points) on 4 vCPUs (Intel Xeon), summing to 31 s.", "r²SCAN DFPT permittivity and Born charges with their ground state (10 atoms, 5×5×5 k-mesh): 80 s on 16 vCPUs (Intel Xeon).", "BSE@r²SCAN singlet and triplet excitons with their ground state and RPA screening, 5 runs (10 atoms): from 17 s (4×4×4 k-mesh, 12 valence and 7 conduction bands, 82 empty bands in the screening, 50 eV screening cutoff) to 2.5 min (6×6×6 k-mesh, 12 valence and 7 conduction bands, 82 empty bands in the screening, 50 eV screening cutoff) on 16 vCPUs, summing to 6.0 min.", "BSE@G₀W₀@r²SCAN singlet exciton with its quasiparticle energies and ground state (10 atoms, 5×5×5 k-mesh, 12 valence and 7 conduction bands, 232 empty bands in the screening, 100 eV screening cutoff): 12 min on 16 vCPUs (AMD EPYC).", "Together these used 5.8 vCPU-hours."]}}